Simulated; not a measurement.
{"formula": "Bi2MgAlO6", "space_group": "P2_1/c", "property": "electric field gradients and quadrupole couplings", "method": {"name": "r²SCAN", "program": "dft", "known_error": "In our tests on 74 crystals, none a known magnet or with a U, 83 quadrupole couplings lay typically 10% from the measured ones, but small ones can be far off, and in four salts with nearly degenerate d orbitals Fe's Mössbauer splittings were mostly 1.6 to 3 times too large."}, "notes": ["The gradients are for atoms at rest. Vzz is the tensor's principal value of largest size. A coupling is the size of eQVzz/h, for the isotope's tabulated quadrupole moment Q (Stone, IAEA, INDC(NDS)-0833, 2021, and for Bi arXiv:2503.19488). A site's number counts its element's sites in the structure's order. The gradients are calculated with harder PAW data than usual, which can change the gradients at elements other than Bi by about a tenth.", "Spin–orbit coupling is left out, which can move the gradients at and beside Bi. In our tests it moved some heavy elements' by next to nothing, and Bi's in Bi₂Se₃ by over half.", "The gradients are those of the magnetic state, whose order, uneven filling of the orbitals or slight distortion can give a site a gradient or an asymmetry that the structure's symmetry forbids. Where it makes a site's atoms differ, the largest is given. An NQR line leaves out the hyperfine field of that order, which would split it.", "The remaining notes are on the crystal's structure and ground state.", "Without a U, r²SCAN can turn an insulating oxide or halide with moments into a metal.", "r²SCAN can give a metal moments that are too large, or that the real one lacks, and can choose the wrong order."], "caution": "Some of these results are doubtful; see the notes after them.", "values": {"sites": {"Bi": {"Vzz_1e21_V_per_m2": -14.5, "asymmetry": 0.26, "Vzz_axis": "at 51° to its shortest bond (to O)", "isotope": "209Bi", "quadrupole_coupling_size_MHz": 148, "highest_NQR_line_MHz": 24.6}, "Mg": {"Vzz_1e21_V_per_m2": 0.34, "asymmetry": 0.96, "isotope": "25Mg", "quadrupole_coupling_size_MHz": 1.62, "highest_NQR_line_MHz": 0.431}, "Al": {"Vzz_1e21_V_per_m2": 0.3, "asymmetry": 0.19, "isotope": "27Al", "quadrupole_coupling_size_MHz": 1.07, "highest_NQR_line_MHz": 0.32}, "O1": {"Vzz_1e21_V_per_m2": -2.3, "asymmetry": 0.9, "isotope": "17O", "quadrupole_coupling_size_MHz": 1.43, "highest_NQR_line_MHz": 0.384}, "O2": {"Vzz_1e21_V_per_m2": -2.78, "asymmetry": 0.71, "isotope": "17O", "quadrupole_coupling_size_MHz": 1.72, "highest_NQR_line_MHz": 0.478}, "O3": {"Vzz_1e21_V_per_m2": 4.33, "asymmetry": 0.59, "isotope": "17O", "quadrupole_coupling_size_MHz": 2.68, "highest_NQR_line_MHz": 0.759}}}, "structure": {"cell": {"a": 5.333, "b": 5.59, "c": 9.29, "beta": 124.73}, "sites": [["Bi", "4e", 0.2399, 0.053, 0.7489], ["Mg", "2a", 0, 0, 0], ["Al", "2d", 0.5, 0, 0.5], ["O", "4e", 0.1586, 0.1847, 0.455], ["O", "4e", 0.2707, 0.7082, 0.4511], ["O", "4e", 0.3595, 0.033, 0.2602]], "relaxed_in": "r²SCAN", "starting_structure": "a calculated one from the Alexandria database"}, "ground_state": {"method": "r²SCAN", "program": "dft", "energy_above_hull_meV_per_atom": 92, "magnetic_order": "ferromagnetic", "kind_of_order_is_decided_in_this_method": false}, "notes_on_the_results": {"notes": ["By Löwdin's projections, Bi's p orbital along the axis of Vzz holds 0.55 electrons, and the two across it 0.53 each on average. These counts move charge from anions to cations, so they compare only between sites with like neighbours, and to about 0.03 electron. In our tests an imbalance of under 0.2 electron followed the gradient poorly.", "At Mg, Al, O1, O2 and O3, a coarser mesh of k-points may change the gradient by up to a quarter, or by 0.04 × 10²¹ V/m² where it is small.", "Where the asymmetry is near 1, Vzz's sign and axis say little.", "The remaining notes are on the crystal's structure and ground state.", "The magnetic order is undecided, since the lowest states are too close to rank with confidence.", "By the formula's charges, its Bi has a partly filled s shell, so in the real crystal those ions may split into two valences, and have no moments. In our tests the lowest forms of BaBiO₃, SrBiO₃ and BiO₂ had two Bi sites and no moments."]}, "run_times": {"this_property": ["r²SCAN single point with electric field gradients, 2 runs (20 atoms, spin-polarised, 800 eV cutoff): 2.2 min (392 k-points) and 4.4 min (840 k-points) on 16 vCPUs (AMD EPYC).", "r²SCAN single point (20 atoms, 392 k-points, spin-polarised): 62 s on 16 vCPUs (AMD EPYC).", "Together these used 2.0 vCPU-hours."]}}